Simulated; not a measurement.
{"formula": "SrMoO3", "space_group": "Ibam", "property": "refractive index and optical absorption", "method": {"name": "r²SCAN+U by independent particles, moved to HSE06's gap, without excitons, local fields, phonons or spin–orbit coupling", "program": "dft", "known_error": "We have no test on magnets, and in our tests on 54 other crystals with direct gaps over 1.2 eV, it missed the refractive index measured below the gap by 3% on average."}, "notes": ["In a magnet one shift for all transitions is crude, and those within an ion's own shell, which colour many such crystals, are missing.", "The onsets share the error of HSE06's gap. In our one test on a magnet of a 4d or 5d metal HSE06's gap was about 2 eV wider than the measured one, and in 44 magnetic insulators of 3d metals it missed by 0.7 eV on average.", "The remaining notes are on the crystal's structure and ground state.", "The gap in r²SCAN+U may be too narrow, but a U on Mo or W can also open a gap in a crystal that is really a metal.", "r²SCAN+U can choose the wrong magnetic order, or give one to a crystal that really has none.", "With a U, an order of the d orbitals can distort a crystal far more than it really does."], "caution": "Some of these results are doubtful; see the notes after them.", "structure": {"cell": {"a": 5.675, "b": 5.718, "c": 7.932}, "sites": [["Sr", "4a", 0, 0, 0.25], ["Mo", "4d", 0.5, 0, 0], ["O", "4b", 0.5, 0, 0.25], ["O", "8j", 0.2133, 0.2048, 0]], "relaxed_in": "r²SCAN+U (U = 2.7 eV on Mo)", "starting_structure": "a calculated one from the Materials Project"}, "values": {"refractive_index_at_long_wavelengths": 2.64, "electronic_permittivity": 7.13, "refractive_index_at_589_nm": 2.25, "refractive_index_at_589_nm_by_polarisation": {"along a": 2.66, "along b": 2.58, "along c": 1.49}, "birefringence_at_long_wavelengths": 0.872, "birefringence_at_589_nm": 1.172, "abbe_number": null, "onset_of_direct_absorption_at_1_per_μm_eV": 1.66, "onset_above_band_gap_eV": 0.48, "onset_of_direct_absorption_at_10_per_μm_eV": 1.7, "direct_absorption_at_589_nm_per_μm": 26, "efficiency_of_an_ideal_solar_cell_0.5_μm_thick_by_direct_absorption_percent": 20.7}, "ground_state": {"method": "r²SCAN+U", "program": "dft", "energy_above_hull_meV_per_atom": 0, "magnetic_order": "antiferromagnetic"}, "notes_on_the_results": {"notes": ["Every transition is moved up by 0.19 eV, which makes the least direct gap 1.24 eV, as in HSE06. The band gap in HSE06 is 1.17 eV, and without phonons nothing is absorbed between the two.", "The transition across r²SCAN+U's least direct gap is forbidden or nearly so: its Kane energy 2|p|²/m is under 0.01 eV. The first transition at that point whose mean Kane energy is 1 eV or more lies 0.49 eV higher.", "Direct absorption that is under 1 per μm, but can still matter in a thick piece, begins at the least direct gap of 1.24 eV.", "Some polarisation reaches 1 per μm at 1.63 eV, and at 2.11 eV all of them do, a spread of 0.48 eV. By axis, it is first reached at 1.90 eV along a, 2.11 eV along b and 1.63 eV along c.", "Up to 8 eV, the mean ε₂, smoothed by 0.1 eV, has 5 peaks, of which the lowest in energy and the most prominent are 14 at 1.8 eV, 3.6 at 2.9 eV, 3.1 at 4.5 eV and 5.4 at 6.2 eV.", "Light of 589 nm lies above the direct gap, so the index there is the real part of a complex one, which we haven't tested and which can change fast with the wavelength. The mean index doesn't rise from 656 nm to 486, where it is 2.67 and 2.03, so it has no Abbe number.", "The mean indices, the absorption, its onsets and the efficiency are from n and k averaged over the three principal polarisations, whose permittivities are the eigenvalues of the complex tensor. The electronic permittivity is the mean of those eigenvalues in the static limit, and so needn't be the mean index squared. At 589 nm the three polarisations have indices of 1.49, 2.58 and 2.66, and coefficients 4πk/λ of 75, 0.98 and 1.8 per μm. Where the polarisations differ much, a real film or powder can be far from their mean, depending on its grains' size and orientation. Strong transitions at lower photon energies push at least one polarisation's ε₁ near or below zero there. Local fields and those transitions' lifetimes would move and weaken that resonance, so the values at this wavelength are only rough.", "Sunlight (AM1.5G) offers 41.3 mA/cm² above the band gap of 1.17 eV, of which a film 500 nm thick on a mirror, with no reflection at its front, absorbs 26.0 by direct transitions. With only the radiative loss of a perfect absorber with that gap, a film's efficiency would be 20.7%.", "HSE06 can hold up moments and open a false gap in a compound of a 4d or 5d metal that is really a metal, as many ruthenates and molybdates are.", "The remaining notes are on the crystal's structure and ground state.", "The crystal's structure is within 0.1 Å of space group I4/mcm.", "The crystal's relaxation began in space group I4/mcm with 10 atoms in the primitive cell, and didn't keep that symmetry."]}, "run_times": {"this_property": ["HSE06 single point with band energies (20 atoms, 36 k-points, bands at 9 k-points, spin-polarised): 56 s on 16 vCPUs (AMD EPYC).", "PBEsol+U single point, 2 runs (20 atoms, 18 k-points, spin-polarised): 9 to 10 s each on 4 vCPUs (AMD EPYC).", "PBEsol+U search for the lowest filling of the orbitals (20 atoms, 18 k-points, spin-polarised, light settings): 2.0 min on 4 vCPUs (AMD EPYC).", "HSE06 single point with band energies (20 atoms, 36 k-points, bands at 9 k-points, spin-polarised): 51 s on 16 vCPUs (AMD EPYC).", "r²SCAN+U single point with independent-particle optics (20 atoms, 150 k-points, 75-point k-mesh for the optics, 181 bands, k·p interpolation between the k-points, spin-polarised): 61 s on 16 vCPUs (AMD EPYC).", "r²SCAN+U single point with independent-particle optics (20 atoms, 150 k-points, 1 k-point for the optics, 66 empty bands, spin-polarised): 41 s on 16 vCPUs (AMD EPYC).", "Together these used 65 vCPU-minutes."]}}